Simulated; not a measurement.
{"formula": "BaCu2SiS4", "space_group": "I222", "property": "orbital make-up of the electronic states", "method": {"name": "r²SCAN, with Löwdin's projections of the states", "program": "our DFT code", "known_error": "In our tests on 61 crystals, our DFT code and VASP agreed within 0.05 eV on a centre and 1 point on a share nine times in ten, but another choice of orbitals often changes a share by 10 to 60% of itself, and typically moves a centre by 0.1 eV, or by 0.3 for an early metal's d and 0.7 for a metal's p."}, "notes": ["Our DFT code projects the states on free atoms' orbitals, made orthogonal by Löwdin's method, and our own script averages over energy, so counts and shares are approximate.", "A shell's centre is the mean energy of the middle 80% of its filled states, over all its element's atoms, and its marks are the means around their 10% and 90% points. Its count includes its share of the bonds, so a formally empty shell has one too.", "Energies are from the valence-band top, and states are counted down to −12 eV, or −17 for Ba 5p, Si 3p and S 3p. A shell may have gaps between its marks, so its centre is a mean and needn't be a level. Weight in a distant band can pull a mark far out, and the centre too.", "The shares of the highest filled and the lowest empty state are means over any states that are degenerate with them. Those within 0.3 eV can differ, since a flatter band nearby can outweigh that state.", "The empty d shell of Ba is projected on for the shares, and not for the counts.", "The d shell of Ba is wide enough to take in part of the neighbours' states, so its weight in the filled states can be too high.", "These states are calculated without spin–orbit coupling, which would split Ba 5p.", "The remaining notes are on the crystal's structure and ground state.", "r²SCAN puts Cu's and Ag's filled d levels too high, so such a compound's gap is typically 0.6 to 1.1 eV too narrow, and can close."], "caution": "Some of these results are doubtful; see the notes after them.", "values": {"filled_shells": {"Ba 5p": {"electrons_per_atom": 6.0, "centre_eV": -13.43, "lower_mark_eV": -14.3, "upper_mark_eV": -13.0}, "Cu 3d": {"electrons_per_atom": 9.8, "centre_eV": -2.12, "lower_mark_eV": -3.7, "upper_mark_eV": -1.3}, "Si 3p": {"electrons_per_atom": 2.2, "centre_eV": null, "lower_mark_eV": null, "upper_mark_eV": -4.0}, "S 3p": {"electrons_per_atom": 4.9, "centre_eV": -3.93, "lower_mark_eV": -6.5, "upper_mark_eV": -1.6}}, "shares_within_0.3_eV_of_the_valence_band_top_percent": {"Cu 3d": 49, "S 3p": 39, "Si 3p": 1, "Ba 5d": 1, "the rest": 12}, "shares_within_0.3_eV_of_the_conduction_band_bottom_percent": {"Ba 5d": 40, "S 3p": 16, "Cu 3d": 3, "Si 3p": 1, "the rest": 41}, "shares_of_the_highest_filled_state_percent": {"Cu 3d": 47, "S 3p": 42, "the rest": 11}, "shares_of_the_lowest_empty_state_percent": {"Ba 5d": 41, "S 3p": 16, "Cu 3d": 3, "the rest": 39}}, "structure": {"cell": {"a": 6.107, "b": 7.279, "c": 8.046}, "sites": [["Ba", "2a", 0, 0, 0], ["Cu", "4j", 0, 0.5, 0.1627], ["Si", "2c", 0, 0, 0.5], ["S", "8k", 0.2029, 0.1678, 0.6554]], "relaxed_in": "r²SCAN", "starting_structure": "a calculated one, made by putting other elements into a structure from the Materials Project or the Crystallography Open Database and relaxing it with the learned potential PET-OMat"}, "ground_state": {"method": "r²SCAN", "program": "our DFT code", "energy_above_hull_meV_per_atom": 39, "magnetic_order": "none"}, "notes_on_the_results": {"notes": ["Part of Si 3p lies far down, among the s bands, which pull its lower mark down to −14.2 eV, and can pull its centre too, which comes out at −8.21 eV, so neither is given as a value.", "The highest energy at which Ba 5p holds most of the states is −12.79 eV, and the next band begins 4.45 eV above that.", "The rest of the states lies in shells that aren't named, such as most elements' outer s, or in no orbital, as between the atoms. At the conduction-band bottom it is so large that the named shells are a poor description. Most metals' empty p shells aren't projected on, so their neighbours' counts and shares take in part of that weight."]}, "run_times": {"this_property": ["Our DFT code, r²SCAN single point with density of states, 2 runs (8 atoms, 5×5×5 k-mesh, 12×12×12 k-mesh for the density of states): 24 to 25 s each on 16 vCPUs (AMD EPYC).", "Of these, the runs added for the analysis of the shells (methods run: r²SCAN) used 6.7 vCPU-minutes.", "Of these, the runs added for the analysis of the band edges (methods run: r²SCAN) used 6.4 vCPU-minutes.", "A calculation may also rest on runs that weren't added for it."]}}